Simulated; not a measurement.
{"step": "CH3CHOH* → CH2CHOH* + H*", "face": "Ru(0001)", "about": "Part of a network of reactions for the thermal atomic layer deposition of Ru on itself. The slab was cut from the crystal at rev-vdW-DF2's lattice (a = 2.711, c = 4.276 Å), and is 6.4 Å thick, with its lowest 50% of atoms held. In rev-vdW-DF2's tests of this slab with Cl, CO and an adatom, a finer k-mesh than the energies' moved an energy of adsorption by up to 0.01 eV (0.5%), a wider cell (where the site was the same) by 0.01 eV (0.6%), and more held layers by 0.07 eV (3.3%), where the percentages are of those energies' mean size.", "method": "Plane-wave PAW DFT in our DFT code. rev-vdW-DF2 made the structures and vibrations, from starts that learned potentials proposed, and r²SCAN+rVV10, optB88-vdW and RPBE are single points on those structures. optB88-vdW is close kin to rev-vdW-DF2, so their agreement shows little, and RPBE has no dispersion, so it binds large fragments too weakly. A star marks what is adsorbed. Each fragment is alone in its cell on a clean face, where a film that grows is crowded and rough. Energies are electronic, with no zero-point energy unless they say so. The slab is Ru64, with its lowest 32 atoms held, in a cell of 1.02 nm² by 22.5 Å, with a dipole correction. Its k-mesh is 2×2 shifted for structures and 3×3 shifted for energies, which are extrapolated from a Gaussian smearing of 0.2 eV. Each energy had a search for lower electronic states. rev-vdW-DF2's also tested for a magnet, and the other methods have spin only where it found one. Wavenumbers are with the slab held still, so by the reduced mass the stretch of a bond to one of its atoms is too low, by up to about half where that atom is much the lighter. Reactants and products are each at their lowest found, and apart, from runs that aren't among those timed here. Atoms count as bonded within 1.22 times the sum of their covalent radii plus 0.1 Å, and hollows of different stacking aren't told apart.", "search": "The learned potential PET-MAD began 18 scans and 40 guesses with the bonds half made, and refined the lowest, which it also tried at 24 other places. Another learned potential climbed from 32 copies of the lowest tops. DFT tried 3 of the lowest paths, and a lower one may exist. Moves between sites and conformers are taken to be faster than the step. One calculator jumped between all these structures, which is the likely cause of any warning on its trajectory's energy.", "known_errors": ["Against 15 barriers of small molecules on Ru, Rh, Ir and NiAl, derived from measurements (three are those of functionals that match molecular beams, one of them RPBE), the mean absolute error was 0.41 eV (46% of the mean size) in rev-vdW-DF2, 0.50 (55%) in r²SCAN+rVV10, 0.35 (39%) in optB88-vdW and 0.16 (18%) in RPBE. On average rev-vdW-DF2 put the 7 from the gas 0.56 eV (77%) too low, the 5 splittings on the surface 0.29 eV (31%) too low and the 3 recombinations 0.28 eV (22%) too high. In rev-vdW-DF2, 29 differences between them of over 0.2 eV (0.87 on average) were 58% off, and 86% had the right sign. So rev-vdW-DF2 missed our pass mark (0.2 eV and 25%, with differences under 50% off and 85% right in sign). RPBE met it. Trends between faces are barely tested. No measured case had a halogen, a precursor or a large ligand, or was on Mo or a silicide.", "A random 162 steps were searched again on PET-MAD alone, about three times as hard and from another seed. In rev-vdW-DF2 its top was over 0.1 eV lower (about 14% of a typical barrier) in 24, and that much higher in 11. Only 10 of the lower ones were converged saddles that lead to the products, and those were at most 0.5 eV lower.", "As a test of the program alone, VASP made r²SCAN+rVV10 single points on the same structures for 1099 steps of smaller fragments without spin. Its barriers differed from our DFT code's by a mean 0.004 eV (0.6% of their mean size), and by at most 0.03."], "outcome": "The top is a saddle that was converged on DFT's forces, with a negative curvature along its mode. DFT relaxations from its two sides gave the structures before and after it. Those could stop at 0.05 eV/Å, so either may be a shelf and no true minimum.", "top_above_the_reactants_eV": {"rev-vdW-DF2": 0.44, "r²SCAN+rVV10": 0.4, "optB88-vdW": 0.54, "RPBE": 0.6, "range": "0.20 eV, 40% of their mean size (0.14 eV without RPBE)"}, "reaction_energy_eV": {"rev-vdW-DF2": -0.43, "r²SCAN+rVV10": -0.53, "optB88-vdW": -0.31, "RPBE": -0.2, "range": "0.33 eV, 90% of their mean size (0.22 eV without RPBE)", "signs": "agree"}, "rates": {"about": "By transition-state theory, at kT/h over the highest in free energy of the top and the two sides, with no tunnelling, diffusion or count of equivalent paths. Where two fragments meet, a constant is per site, and is to be multiplied by both coverages. The adsorbate's atoms vibrate harmonically on a rigid slab, with imaginary modes and those under 50 cm⁻¹ raised to that, which understates the entropy of what is loosely bound.", "°C": [200, 300, 400], "forward": {"rev-vdW-DF2_zero_point_change_to_the_top_eV": -0.15, "rev-vdW-DF2_prefactor_over_the_top_at_300_°C_per_s": "6.2e+12", "log10_rate_constant_per_s": {"rev-vdW-DF2": [9.6, 10.2, 10.7], "r²SCAN+rVV10": [10.0, 10.6, 11.0], "optB88-vdW": [8.5, 9.3, 9.9], "RPBE": [7.9, 8.8, 9.5], "range": [2.1, 1.8, 1.5], "range_without_RPBE": [1.5, 1.3, 1.1]}}, "backward": {"rev-vdW-DF2_zero_point_change_to_the_top_eV": -0.01, "rev-vdW-DF2_prefactor_over_the_top_at_300_°C_per_s": "2.1e+13", "log10_rate_constant_per_s": {"rev-vdW-DF2": [4.0, 5.7, 6.9], "r²SCAN+rVV10": [3.4, 5.2, 6.5], "optB88-vdW": [4.2, 5.9, 7.0], "RPBE": [4.9, 6.4, 7.5], "range": [1.5, 1.2, 1.0], "range_without_RPBE": [0.8, 0.7, 0.5]}}}, "in_rev-vdW-DF2": {"apart": {"CH3CHOH*": "C to 2 Ru; H to 1 Ru; O to 1 Ru", "CH2CHOH*": "C to 2 Ru; H to 1 Ru; C to 1 Ru; O to 1 Ru", "H*": "H to 3 Ru"}, "along_the_path": {"before": {"eV_against_the_top_on_the_structures_mesh": -0.39, "parting_C1–H4_Å": 1.1, "bonded": "C to 2 Ru; H to 1 Ru; O to 1 Ru"}, "top": {"eV_against_the_top_on_the_structures_mesh": 0.0, "parting_C1–H4_Å": 1.46, "bonded": "C to 1 Ru; H to 1 Ru; C to 2 Ru; O to 1 Ru"}, "after": {"eV_against_the_top_on_the_structures_mesh": -0.43, "parting_C1–H4_Å": 2.29, "bonded": "C to 1 Ru; H to 3 Ru; C to 2 Ru; O to 1 Ru"}}, "at_the_top": {"bonds_to_the_slab_Å": {"C1–Ru(s)": [2.24], "H4–Ru(s)": [1.74], "C5–Ru(s)": [2.17, 2.44], "O7–Ru(s)": [2.26]}, "own_bonds_Å": {"C1–H2": 1.09, "C1–H3": 1.1, "C1–C5": 1.46, "C5–H6": 1.12, "C5–O7": 1.44, "O7–H8": 0.98}, "bader_charge_e": -0.18, "bader_charges_e": {"C1": -0.08, "H2": 0.06, "H3": 0.07, "H4": -0.04, "C5": 0.22, "H6": 0.05, "O7": -1.03, "H8": 0.56}, "work_function_eV": {"clean": 5.3, "with_it": 4.43}, "d_band_centre_of_the_bonded_atoms_when_clean_eV": -1.46, "largest_move_of_a_slab_atom_Å": 0.18, "wavenumbers_cm-1": "845i 95 126 153 265 344 377 440 490 507 798 884 962 1057 1090 1096 1171 1285 1395 1650 2697 2995 3078 3456", "structure_Å": "C1 0.00 0.00 2.41; H2 -0.11 -1.01 2.81; H3 0.62 0.66 3.03; H4 1.08 -0.29 1.47; C5 -1.22 0.62 1.91; H6 -2.18 0.09 2.14; O7 -1.31 2.03 2.20; H8 -2.26 2.25 2.37; Ru(s) 0.02 0.17 0.18; Ru(s) -2.70 0.16 0.03; Ru(s) -1.31 2.57 0.00"}}, "run_times": ["a search for a fragment's poses with the learned potential PET-MAD (72 atoms): 508 s on 16 vCPUs (AMD EPYC).", "a search for a step's saddles with the learned potential PET-MAD (72 atoms): 594 s on 16 vCPUs (AMD EPYC).", "rev-vdW-DF2 search for a saddle and its ends in our DFT code, with the learned potential PET-MAD choosing the steps, 2 runs (72 atoms): 419 to 486 s each on 16 vCPUs (AMD EPYC).", "rev-vdW-DF2 relaxation of a slab in our DFT code (64 atoms): 29 s on 16 vCPUs (AMD EPYC).", "rev-vdW-DF2 single point on a slab in our DFT code, with a search for lower electronic states, 3 runs (64 to 72 atoms): 16 to 357 s each on 16 vCPUs (AMD EPYC).", "r²SCAN+rVV10 single point on a slab in our DFT code, with a search for lower electronic states, 2 runs (64 to 72 atoms): 130 to 198 s each on 16 vCPUs (AMD EPYC).", "optB88-vdW single point on a slab in our DFT code, with a search for lower electronic states, 2 runs (64 to 72 atoms): 32 to 66 s each on 16 vCPUs (AMD EPYC).", "RPBE single point on a slab in our DFT code, with a search for lower electronic states, 2 runs (64 to 72 atoms): 24 to 48 s each on 16 vCPUs (AMD EPYC).", "searches for saddles and their ends with a learned potential, and not DFT (72 atoms): 13 s on one shared H100.", "rev-vdW-DF2 force constants of an adsorbate by finite differences in our DFT code, 2 runs (72 atoms): 414 to 530 s each on 16 vCPUs (AMD EPYC)."]}